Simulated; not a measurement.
{"formula": "C6H4BClFIO2", "space_group": "P-1", "property": "Bader charges", "method": {"name": "r²SCAN+rVV10, with Bader's analysis of the density", "program": "our DFT code", "known_error": "In our tests on over 100 crystals, our DFT code's and VASP's mean charges of an element differed by 0.01 e in the median, and by about 0.3 e at most, in perchlorates, where our DFT code's match a calculation with all the electrons."}, "notes": ["Sites are numbered by element in the order of the structure's list, and are given only where an element's atoms differ by 0.05 e or more.", "A Bader charge is not an oxidation state: in a salt it's usually smaller, and in an alloy it also counts how the atoms share the space.", "Our own script averages the atoms' charges, and gives any maximum of the density on a bond between two like atoms of a non-metal or metalloid to those atoms.", "The values leave out spin–orbit coupling.", "The remaining notes are on the crystal's structure and ground state.", "In a crystal of molecules, the gap in r²SCAN+rVV10 was typically 35 to 45% narrower than by G₀W₀ in our tests."], "values": {"mean_charges_e": {"C": -0.05, "H": 0.23, "B": 2.3, "O": -1.4, "I": 1.1, "Cl": -0.53, "F": -0.69}, "charges_of_unlike_sites_e": {"C1": -0.33, "C2": 0.03, "C3": -0.51, "C4": -0.54, "C5": -0.32, "C6": 0.04, "C7": 0.5, "C8": -0.01, "C9": 0.03, "C10": 0.49, "C11": 0.0, "C12": 0.01, "H1": 0.11, "H2": 0.11, "H3": 0.64, "H4": 0.09, "H5": 0.07, "H6": 0.09, "H7": 0.64, "H8": 0.09, "O1": -1.44, "O2": -1.36, "O3": -1.45, "O4": -1.37}, "mean_basin_volumes_Å3": {"C": 10.7, "H": 5.2, "B": 2.0, "O": 17.4, "I": 29.5, "Cl": 31.2, "F": 15.2}}, "structure": {"cell": {"a": 7.369, "b": 10.141, "c": 11.658, "alpha": 109.8, "beta": 99.86, "gamma": 95.92}, "sites": [["C", "2i", 0.0082, 0.0904, 0.3203], ["C", "2i", 0.05, 0.5921, 0.743], ["C", "2i", 0.0603, 0.8845, 0.5718], ["C", "2i", 0.0731, 0.3849, 0.0688], ["C", "2i", 0.0872, 0.4359, 0.1975], ["C", "2i", 0.0897, 0.9896, 0.7995], ["C", "2i", 0.0972, 0.7015, 1.0007], ["C", "2i", 0.2156, 0.6808, 0.8186], ["C", "2i", 0.2401, 0.7365, 0.9477], ["C", "2i", 0.2447, 0.9498, 0.592], ["C", "2i", 0.2728, 0.0519, 0.8121], ["C", "2i", 0.3519, 0.0337, 0.7089], ["H", "2i", 0.0314, 0.5487, 0.6426], ["H", "2i", 0.0293, 1.0039, 0.8802], ["H", "2i", 0.1094, 0.293, 0.7419], ["H", "2i", 0.3264, 0.708, 0.776], ["H", "2i", 0.3532, 0.1163, 0.9049], ["H", "2i", 0.3666, 0.8075, 1.0069], ["H", "2i", 0.3842, 0.4231, 0.8925], ["H", "2i", 0.4941, 0.0828, 0.7183], ["B", "2i", 0.0749, 0.2099, 0.5559], ["B", "2i", 0.2473, 0.4282, 0.0215], ["O", "2i", 0.0173, 0.2417, 0.6642], ["O", "2i", 0.2521, 0.2551, 0.5467], ["O", "2i", 0.2599, 0.3851, 0.8998], ["O", "2i", 0.3943, 0.5154, 0.114], ["I", "2i", 0.2899, 0.1949, 0.3648], ["I", "2i", 0.3544, 0.5604, 0.2959], ["Cl", "2i", 0.2781, 0.5909, 0.5028], ["Cl", "2i", 0.3053, 0.1165, 0.1366], ["F", "2i", 0.1246, 0.7528, 0.1259], ["F", "2i", 0.3224, 0.9304, 0.4926]], "relaxed_in": "r²SCAN+rVV10", "starting_structure": "a measured one from the Crystallography Open Database"}, "ground_state": {"method": "r²SCAN+rVV10", "program": "our DFT code", "energy_above_hull_meV_per_atom": 357, "magnetic_order": "none"}, "notes_on_the_results": {"notes": ["The remaining notes are on the crystal's structure and ground state.", "Its volume ends 6% smaller than in the measured structure from which it began. The calculation leaves out thermal and zero-point expansion."]}, "run_times": {"this_property": ["Our DFT code, r²SCAN+rVV10 single point with Bader charges (64 atoms, 60 k-points): 72 s on 16 vCPUs (Intel Xeon)."]}}